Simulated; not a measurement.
{"formula": "Y8AuIn3", "space_group": "P6_3mc", "property": "relaxed structure and formation energy", "method": {"name": "r²SCAN", "program": "our DFT code", "known_error": "On alloys and other crystals with few anions or none in our tests, it missed measured formation enthalpies by 0.05 eV per atom and volumes by 1.5% on average. Its competing phases and elements may have used any of our builds. Put on one zero, their energies agreed within 0.13 meV per atom in nine of ten, but about one magnetic run in fifty ended in another state."}, "notes": ["A learned potential took the relaxation's first steps, and DFT finished it. No distortion of lower symmetry was looked for, except any that an order of spins or orbitals brings, so the crystal may be unstable against one.", "The values with spin–orbit coupling rest on a further run, with no atom moved and the spins started along c. All the others leave it out. In our tests on six compounds, our DFT code and VASP differed by 0.01 eV per atom on average in the coupling's effect on the formation energy.", "The hull is built from a list of measured and predicted phases of these elements, in the same method. Most of those were relaxed by a learned potential and then loosely by DFT, which in a few left the potential's cell as it was.", "In our tests the cohesive energies of 22 transition metals missed by 0.4 eV per atom on average, and a compound carries its elements' errors in proportion.", "The states at the Fermi level are averaged over about 0.1 eV.", "A label such as Y1 counts that element's sites, in the structure's order.", "The formation energy is relative to hcp Y (ferromagnetic in r²SCAN, unlike the real metal; the moments lower that metal by about 40 meV per Y atom), fcc Au and tetragonal In.", "Our list of phases has no other structure of this formula, so none was compared.", "r²SCAN can give a metal moments that are too large, or that the real one lacks, and can choose the wrong order."], "structure": {"cell": {"a": 10.61, "c": 6.925}, "sites": [["Y", "2a", 0, 0, 0], ["Y", "2b", "1/3", "2/3", 0.1225], ["Y", "6c", 0.1717, 0.8283, 0.764], ["Y", "6c", 0.4743, 0.5257, 0.4799], ["Au", "2b", "1/3", "2/3", 0.7137], ["In", "6c", 0.1652, 0.8348, 0.241]], "relaxed_in": "r²SCAN", "before_relaxation": {"source": "a guess, made by putting other elements into another crystal's structure, and relaxing or resizing it with learned potentials", "space_group": "P6_3mc", "cell": {"a": 10.578, "c": 6.892}, "sites": [["Y", "2a", 0, 0, 0], ["Y", "2b", "1/3", "2/3", 0.1224], ["Y", "6c", 0.1723, 0.8277, 0.7665], ["Y", "6c", 0.4742, 0.5258, 0.4802], ["Au", "2b", "1/3", "2/3", 0.7108], ["In", "6c", 0.1648, 0.8352, 0.2425]]}}, "values": {"formation_energy_eV_per_atom": -0.546, "energy_above_hull_meV_per_atom": 3, "cohesive_energy_eV_per_atom": 4.18, "band_gap_eV": 0.0, "states_at_fermi_level_per_eV_per_atom": 0.76, "unenhanced_sommerfeld_coefficient_mJ_per_K2_per_mol_of_atoms": 1.79, "density_g_per_cm3": 6.16, "volume_Å3_per_atom": 28.13, "magnetic_order": "antiferromagnetic", "kind_of_order_is_decided_in_this_method": true, "net_moment_μB_per_formula_unit": 0.0, "formation_energy_with_spin_orbit_eV_per_atom": -0.556, "band_gap_with_spin_orbit_eV": 0.0, "states_at_fermi_level_with_spin_orbit_per_eV_per_atom": 0.75, "dimensions_of_bonding": 3, "is_polar": true, "nearest_neighbours_Å": {"Y–Au": 2.83, "Y–In": 3.1, "Y–Y": 3.42}, "neighbours": {"Y1": "8 Y (2 at 3.46, 3 at 3.55 and 3 at 3.65 Å) and 6 In (3 at 3.46 and 3 at 3.53 Å)", "Y2": "1 Au at 2.83 Å, 3 In at 3.20 Å and 6 Y (3 at 3.58 and 3 at 3.67 Å)", "Y3": "1 Au at 2.99 Å, 4 In (2 at 3.10, 1 at 3.31 and 1 at 3.62 Å) and 6 Y at 3.42 to 3.65 Å", "Y4": "1 Au at 3.05 Å, 4 In (2 at 3.31 and 2 at 3.79 Å) and 8 Y at 3.42 to 3.67 Å", "Au": "7 Y (1 at 2.83, 3 at 2.99 and 3 at 3.05 Å)", "In": "11 Y at 3.10 to 3.79 Å"}, "lowest_mixture_of_other_formulas": [{"formula": "Y2In", "space_group": "P6_3/mmc", "share_of_atoms": 0.75, "formation_energy_eV_per_atom": -0.495, "structure_is_from": "the Materials Project"}, {"formula": "Y2Au", "space_group": "Pnma", "share_of_atoms": 0.25, "formation_energy_eV_per_atom": -0.709, "structure_is_from": "the Materials Project"}], "energy_above_that_mixture_meV_per_atom": 3}, "notes_on_the_results": {"notes": ["The relaxed crystal is itself among the listed phases, one built by analogy with a form of Y₈CoIn₃."]}, "run_times": {"relaxation_and_ground_state": ["The learned potential PET-MAD, first guess at the structure, which DFT may not use (24 atoms): 15 s on 4 vCPUs (AMD EPYC).", "Our DFT code, r²SCAN single point, 2 runs (24 atoms): 79 s (96 k-points, light settings) and 3.6 min (36 k-points, spin-polarised) on 4 vCPUs (Intel Xeon).", "Our DFT code, r²SCAN single point, 8 runs (spin-polarised): from 52 s (24 atoms, 96 k-points, light settings) to 8.0 min (48 atoms, 126 k-points) on 16 vCPUs (Intel Xeon), summing to 36 min.", "Our DFT code, r²SCAN relaxation (24 atoms, 96 k-points, spin-polarised, 5 steps): 3.0 min on 16 vCPUs (Intel Xeon).", "Our DFT code, r²SCAN single point (24 atoms, 96 k-points, spin-polarised, light settings): 2.7 min on 16 vCPUs (Intel Xeon).", "Our DFT code, r²SCAN single point with band energies (48 atoms, 126 k-points, bands at 67 k-points, spin-polarised): 27 min on 16 vCPUs (Intel Xeon).", "Our DFT code, r²SCAN single point with density of states (48 atoms, 20 k-points, 160-point k-mesh for the density of states, spin-polarised): 3.6 min on 16 vCPUs (AMD EPYC).", "Our DFT code, r²SCAN+SOC single point with density of states (48 atoms, 20 k-points, 160-point k-mesh for the density of states): 14 min on 16 vCPUs (Intel Xeon).", "Together these used 23 vCPU-hours."]}}